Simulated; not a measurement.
{"subject": "Diffusion of one Co adatom on one layer of pseudomorphic Pt on Ru(0001)", "series": ["Adatoms on one layer of pseudomorphic Pt on Ru(0001), in which the adatom changes", "Co adatoms on Ru(0001), with a pseudomorphic cap beneath them, in which the cap changes"], "substrate": "The cell has Pt₁₆Ru₄₈ and one adatom, in 10.79 × 10.79 Å at 60°, and is 21.9 Å high. It was cut from the hcp crystal (a = 2.697 Å in r²SCAN+rVV10, and r²SCAN+rVV10's c/a of 1.577), with close-packed rows along x, and its lowest 32 atoms are held. The added element's arrangement is a chosen model, begun on the sites that continue the metal's own stacking, and wasn't compared with others, such as mixed, clustered or misfitted ones. The clean slab was relaxed in each semilocal method, also from one random shake, which found nothing lower by over 0.02 eV. No other reconstruction was tried, whatever the real face does.", "method": {"r²SCAN+rVV10": "Plane-wave PAW in the DFT code, with a cutoff of 570 eV (the middle of a smooth one), 3 × 3 k-points centred on Γ, Gaussian smearing of 0.15 eV extrapolated to zero, and a dipole correction. Spin is collinear, with a free moment. Each site and saddle is converged to 0.03 eV/Å on DFT's own forces, and each saddle's DFT curvature along its path is negative or nearly zero, unless a doubt says otherwise. Forces had an SCF tolerance of 1e-6 eV an atom, which is looser than the default. Each energy had the default, and the program's search for lower electronic states.", "PBEsol": "Converged in the same way at its own lattice constant (-0.2%), with a cutoff of 420 eV. r²SCAN+rVV10's points didn't give its barriers, so it had a search of its own, from those paths.", "RPBE": "Converged in the same way at its own lattice constant (+1.4%), with a cutoff of 420 eV. Its points began at r²SCAN+rVV10's, and it had no search of its own for other sites or paths.", "search": "The learned potential PET-OMat-S v1.0.0, corrected to this case's 15 r²SCAN+rVV10 points, proposed the structures. From 6 unlike places it found 2 sites and traced 1 path between sites, and 5 exchanges with one surface atom, of which DFT followed the lowest if it came within about 0.6 eV of the hops. Every energy here is DFT's, but which sites a saddle joins, and the stability of each point in other directions, rest on that corrected potential. An exchange that DFT didn't follow can still end far below the adatom's lowest site.", "left_out": "The energies have no zero-point or thermal part, and no spin–orbit coupling. The cell is neutral, and the surface has no defects but those named."}, "known_errors": ["No measurement on a strained, capped, alloyed or partly covered metal was compared. Against 87 measured barriers on flat faces, mostly of metals, r²SCAN+rVV10's median error is 26% (0.08 eV), more often too high than too low, which misses our mark of 20%. Between cases that share an adatom or a substrate and differ by over 0.1 eV, it has the right order in 169 of 186 pairs, with a mean error of 47% of the mean difference. The measurements have errors too, and those of different laboratories sometimes differ severalfold. On the 67 that all three have, the median errors are 25% in r²SCAN+rVV10, 26% in PBEsol and 19% in RPBE.", "Against 26 measured adsorption energies of metal atoms, nearly all on metals, r²SCAN+rVV10's median error is 26% (0.53 eV; always guessing the measured median gives 15%), and it binds too strongly in 21. That misses our mark of 10%.", "A harder search from other starts, begun on another potential, was made for 24 random cases of this sort. It changed none of 31 barriers by over 0.03 eV, and 2 more had a value in only one of the searches. Rearranged structures are only met by chance, and it met one over 0.1 eV below the usual search's lowest in 1 of those cases. In one its lowest site was 1.6 eV (20%) higher.", "In 15 random cases on flat metals, two more layers with a finer k-mesh and more vacuum changed barriers by a mean of 0.01 eV (2% of their mean size) and at most 0.03 eV, and adsorption energies by a mean of 0.04 eV (1% or less of their mean size) and at most 0.14 eV. In 1 case the larger cell gave no barrier. In one more the two cells' lowest sites were unlike structures, 2.8 eV apart.", "In 11 random cases on flat metals, a wider cell changed barriers by a mean of 0.01 eV (3% of their mean size) and at most 0.07 eV, and adsorption energies by a mean of 0.04 eV (1% of their mean size) and at most 0.11 eV. In one more the two cells' lowest sites were unlike structures, 1.1 eV apart."], "meanings": "An adsorption energy is from the clean slab and the free atom, and is negative where the atom binds. A barrier for hopping is the highest saddle on the lowest route that was found from the adatom's lowest site to a copy of it, less that site's energy. A structure counts as rearranged, and not as a site, if an atom of the slab has left its place, or if the adatom lies over 2 Å below where it would touch the slab from above (by covalent radii).", "energies_eV": {"barrier for hopping, in the easiest direction": {"r²SCAN+rVV10": 0.089, "PBEsol": 0.106, "RPBE": 0.09}, "adsorption energy": {"r²SCAN+rVV10": -3.59, "PBEsol": -3.806, "RPBE": -2.806}}, "agreement_between_methods": ["The barrier for hopping spans 0.017 eV among these 3 methods, or 18% of their mean size.", "The adsorption energy spans 1.000 eV among these 3 methods, or 29% of their mean size.", "They agree on the sign of each energy that more than one of them gives."], "rates_per_second": {"about": "At 25, 100, 250 and 400 °C, for crossing one copy of that saddle from the site that its barrier counts from, by transition-state theory with no tunnelling or recrossing. Every method takes r²SCAN+rVV10's prefactors, which treat the adatom alone, on a held slab, as a quantum harmonic oscillator. The prefactors haven't been checked against measurements, and an error of 0.1 eV in a barrier changes a rate 49-fold at 25 °C and 5.6-fold at 400 °C.", "hopping, in the easiest direction": {"prefactor": "2.2e12, 2.2e12, 2.2e12, 2.2e12 (from vibrations of 2.7, 3.4 and 6.6 THz at the site, and 4.1 and 6.6 THz across the saddle)", "note": "The barrier is under 3 kT from 100 °C in r²SCAN+rVV10 and RPBE, and from 250 °C in PBEsol. The motion is then no longer by separate hops, and the rate is only a scale.", "r²SCAN+rVV10": "7.0e10, 1.4e11, 3.1e11, 4.8e11", "PBEsol": "3.6e10, 8.3e10, 2.1e11, 3.6e11", "RPBE": "6.7e10, 1.4e11, 3.0e11, 4.7e11", "fastest_over_slowest": "1.9, 1.7, 1.5, 1.3"}}, "routes_in_r²SCAN+rVV10": {"barrier for hopping, in the easiest direction": "Routes of this height span the whole plane. On the corrected potential one of them has 2 moves, of 1.5 and 1.6 Å, and advances by (2.7, 0.0) Å."}, "sites_and_saddles_in_r²SCAN+rVV10": {"lowest site": {"place": "an fcc hollow (above no atom of the second layer)", "nearest_neighbours_A": "1 Pt at 2.44, 2 Pt at 2.51", "height_over_the_clean_slab's_outermost_atom_A": 1.94, "most_displaced_atom_of_the_slab": "Pt, by 0.04 Å", "adatom's_Bader_charge_e": 0.6, "adatom's_Hirshfeld_moment_muB": 2.41, "cell's_moment_muB": 2.87, "change_in_the_work_function_eV": -0.8, "atoms_around_the_adatom_A": "Co 0.00 0.00 0.00; Pt 0.00 -1.50 -1.93; Pt -1.37 0.88 -1.91; Pt 1.37 0.88 -1.91; Pt -2.71 -1.48 -1.93; Pt 2.71 -1.48 -1.93; Pt 0.00 3.21 -1.93"}, "saddle of the hop": {"energy_over_the_lowest_site_eV": 0.089, "place": "a bridge", "nearest_neighbours_A": "2 Pt at 2.41", "height_over_the_clean_slab's_outermost_atom_A": 1.94, "most_displaced_atom_of_the_slab": "Pt, by 0.05 Å", "adatom's_Bader_charge_e": 0.6, "adatom's_Hirshfeld_moment_muB": 2.44, "cell's_moment_muB": 2.87, "change_in_the_work_function_eV": -0.82, "adatom's_rough_share_of_the_motion_along_the_path": 0.98, "atoms_around_the_adatom_A": "Co 0.00 0.00 0.00; Pt -0.71 -1.20 -1.97; Pt 0.69 1.21 -1.97; Pt 2.01 -1.16 -1.89; Pt -2.02 1.17 -1.89; Pt 3.38 1.18 -1.94; Pt 0.67 -3.51 -1.94; Pt -0.69 3.52 -1.94; Pt -3.39 -1.17 -1.94"}, "other site 1": {"energy_over_the_lowest_site_eV": 0.003, "place": "an hcp hollow (above an atom of the second layer)", "nearest_neighbours_A": "1 Pt at 2.45, 1 Pt at 2.49, 1 Pt at 2.50", "height_over_the_clean_slab's_outermost_atom_A": 1.92, "most_displaced_atom_of_the_slab": "Pt, by 0.04 Å", "adatom's_Bader_charge_e": 0.61, "adatom's_Hirshfeld_moment_muB": 2.46, "cell's_moment_muB": 2.98, "change_in_the_work_function_eV": -0.79, "atoms_around_the_adatom_A": "Co 0.00 0.00 0.00; Pt 0.00 1.53 -1.91; Pt 1.37 -0.84 -1.90; Pt -1.38 -0.85 -1.90; Pt 2.70 1.51 -1.91; Pt -2.71 1.51 -1.91; Pt -0.01 -3.18 -1.91"}}, "in_the_other_searches": {"PBEsol": {"lowest site": {"place": "an hcp hollow (above an atom of the second layer)", "nearest_neighbours_A": "1 Pt at 2.42, 1 Pt at 2.43, 1 Pt at 2.44", "size_of_the_adatom's_moment_muB": 2.22}, "saddle of the easiest hop": {"place": "a bridge", "nearest_neighbours_A": "2 Pt at 2.37", "size_of_the_adatom's_moment_muB": 2.23}}}, "clean_surface": {"work_function_eV": {"r²SCAN+rVV10": 5.62, "PBEsol": 5.62, "RPBE": 5.34}, "top_layer's_d_band_centre_from_the_Fermi_level_eV": {"r²SCAN+rVV10": {"Pt": -2.79}}}, "free_atom": {"moment_muB": {"r²SCAN+rVV10": 3.0, "PBEsol": 3.0, "RPBE": 3.0}}, "run_times": ["r²SCAN+rVV10 relaxation of a bulk metal in the DFT code (2 atoms): 12 s on 8 vCPUs (AMD EPYC).", "r²SCAN+rVV10 relaxation of a clean slab (64 atoms): 545 s on 16 vCPUs (AMD EPYC).", "search for sites and paths on the learned potential PET-OMat-S v1.0.0 (65 atoms): 72 s on 8 vCPUs (AMD EPYC).", "r²SCAN+rVV10 single points that steer the search in the DFT code, 3 runs (65 atoms): 799 to 1,089 s each on 16 vCPUs (Intel Xeon, Intel Xeon 6975P-C).", "search for sites and paths on the learned potential PET-OMat-S v1.0.0, corrected to the DFT points so far, 4 runs (65 atoms): 79 to 256 s each on 8 vCPUs (AMD EPYC).", "r²SCAN+rVV10 points that settle a minimum, and its search for lower states, in the DFT code, 2 runs (65 atoms): 1,721 to 12,228 s each on 16 vCPUs (Intel Xeon).", "r²SCAN+rVV10 points that settle a saddle, and its search for lower states, in the DFT code (65 atoms): 3,053 s on 16 vCPUs (AMD EPYC 9755).", "r²SCAN+rVV10 single point of a clean slab, with the search for lower states, in the DFT code (64 atoms): 586 s on 16 vCPUs (AMD EPYC).", "r²SCAN+rVV10 states of a free atom in the DFT code (1 atoms): 275 s on 8 vCPUs (AMD EPYC).", "r²SCAN+rVV10 single points for the adatom's vibrations in the DFT code, 2 runs (65 atoms): 957 to 1,395 s each on 16 vCPUs (AMD EPYC).", "PBEsol relaxation of a bulk metal in the DFT code (2 atoms): 8 s on 8 vCPUs (AMD EPYC).", "PBEsol relaxation of a clean slab, 2 runs (64 atoms): 16 to 187 s each on 16 vCPUs (AMD EPYC).", "PBEsol single point of a clean slab, with the search for lower states, in the DFT code (64 atoms): 298 s on 16 vCPUs (AMD EPYC).", "PBEsol states of a free atom in the DFT code (1 atoms): 26 s on 8 vCPUs (AMD EPYC).", "PBEsol points that settle a saddle, and its search for lower states, in the DFT code (65 atoms): 1,191 s on 16 vCPUs (Intel Xeon).", "PBEsol points that settle a minimum, and its search for lower states, in the DFT code, 2 runs (65 atoms): 758 to 1,528 s each on 16 vCPUs (Intel Xeon).", "PBEsol single points that steer the search in the DFT code (65 atoms): 488 s on 16 vCPUs (AMD EPYC 9755).", "RPBE relaxation of a bulk metal in the DFT code (2 atoms): 8 s on 8 vCPUs (AMD EPYC).", "RPBE relaxation of a clean slab, 2 runs (64 atoms): 16 to 191 s each on 16 vCPUs (AMD EPYC).", "RPBE single point of a clean slab, with the search for lower states, in the DFT code (64 atoms): 202 s on 16 vCPUs (AMD EPYC).", "RPBE states of a free atom in the DFT code (1 atoms): 30 s on 8 vCPUs (AMD EPYC).", "RPBE points that settle a saddle, and its search for lower states, in the DFT code (65 atoms): 509 s on 16 vCPUs (AMD EPYC 9755).", "RPBE points that settle a minimum, and its search for lower states, in the DFT code, 2 runs (65 atoms): 939 to 3,580 s each on 16 vCPUs (AMD EPYC, AMD EPYC 9755)."]}